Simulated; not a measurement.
{"formula": "CsNaMnCl6", "space_group": "P312", "property": "refractive index and optical absorption", "method": {"name": "r²SCAN+U+rVV10 by independent particles, moved to HSE06's gap, without excitons, local fields, phonons or spin–orbit coupling", "program": "dft", "known_error": "We have no test on magnets, and in our tests on 54 other crystals with direct gaps over 1.2 eV, it missed the refractive index measured below the gap by 3% on average."}, "notes": ["In a magnet one shift for all transitions is crude, and those within an ion's own shell, which colour many such crystals, are missing.", "The onsets share the error of HSE06's gap. In our tests on 44 magnetic insulators of 3d metals, HSE06 missed the measured gap, mostly an edge of absorption, by 0.7 eV on average, and was usually too wide.", "Coordinates of k are in the reciprocal axes of the conventional cell.", "The remaining notes are on the crystal's structure and ground state.", "In our tests on five chlorides and bromides, the gap in r²SCAN with a U was up to 1.5 eV too narrow.", "r²SCAN+U+rVV10 can choose the wrong magnetic order, or give one to a crystal that really has none."], "caution": "The crystal's structure or ground state is in some doubt; see the notes after the results.", "values": {"refractive_index_at_long_wavelengths": 1.8, "electronic_permittivity": 3.23, "refractive_index_at_589_nm": 1.94, "birefringence_at_long_wavelengths": 0.002, "birefringence_at_589_nm": 0.003, "abbe_number": null, "onset_of_direct_absorption_at_1_per_μm_eV": 2.5, "onset_above_band_gap_eV": 0.1, "onset_of_direct_absorption_at_10_per_μm_eV": 2.8, "direct_absorption_at_589_nm_per_μm": 0, "efficiency_of_an_ideal_solar_cell_0.5_μm_thick_by_direct_absorption_percent": 11.8}, "structure": {"cell": {"a": 6.667, "c": 7.393}, "sites": [["Cs", "1a", 0, 0, 0], ["Na", "1d", "1/3", "2/3", 0.5], ["Mn", "1f", "2/3", "1/3", 0.5], ["Cl", "6l", 0.3917, 0.0499, 0.681]], "relaxed_in": "r²SCAN+U+rVV10 (U = 1.7 eV on Mn)", "starting_structure": "a calculated one from the Alexandria database"}, "ground_state": {"method": "r²SCAN+U+rVV10", "program": "dft", "energy_above_hull_meV_per_atom": 85, "magnetic_order": "ferromagnetic", "kind_of_order_is_decided_in_this_method": false}, "notes_on_the_results": {"notes": ["Every transition is moved up by 0.98 eV, which makes the least direct gap 2.47 eV, as in HSE06. The band gap in HSE06 is 2.40 eV, and without a phonon or the flip of a spin nothing is absorbed between the two.", "The transition across r²SCAN+U+rVV10's least direct gap, at a point near k = (0.33, 0.28, 0), is forbidden or nearly so: its Kane energy 2|p|²/m is under 0.01 eV. The first transition at that point whose mean Kane energy is 1 eV or more lies 2.22 eV higher.", "The polarisations' onsets lie close together: their spread, from where one reaches 1 per μm to where all do, is 0.02 eV.", "Up to 9 eV, the mean ε₂, smoothed by 0.1 eV, has peaks of 2.7 at 3.1 eV, 9.2 at 4.9 eV, 2.8 at 7.0 eV and 0.55 at 8.2 eV.", "The mean index rises by 0.2937 from 656 to 486 nm, for an Abbe number of 3.2, which doesn't count, since the crystal absorbs at or near those wavelengths.", "Sunlight (AM1.5G) offers 7.5 mA/cm² above the band gap of 2.40 eV, of which a film 500 nm thick on a mirror, with no reflection at its front, absorbs 6.1 by direct transitions. With only the radiative loss of a perfect absorber with that gap, a film's efficiency would be 11.8%.", "The remaining notes are on the crystal's structure and ground state.", "The magnetic order is undecided, since the lowest states are too close to rank with confidence."]}, "run_times": {"this_property": ["HSE06 single point with band energies (9 atoms, 3×3×3 k-mesh, bands at 7 k-points, spin-polarised): 54 s on 16 vCPUs (Intel Xeon).", "r²SCAN+U+rVV10 single point with independent-particle optics (9 atoms, 150 k-points, 75-point k-mesh for the optics, 94 bands, k·p interpolation between the k-points, spin-polarised): 94 s on 4 vCPUs (Intel Xeon).", "r²SCAN+U+rVV10 single point with independent-particle optics (9 atoms, 150 k-points, 1 k-point for the optics, 21 empty bands, spin-polarised): 2.6 min on 4 vCPUs (Intel Xeon).", "Together these used 31 vCPU-minutes."]}}